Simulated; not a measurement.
{"formula": "HfO2", "space_group": "Pca2_1", "property": "point defect", "of": {"defect": "Zr on Hf's site"}, "method": {"name": "HSE06 supercell at one k-point, with the atoms relaxed from where r²SCAN left them after a search in PBEsol, and corrected for its size, with r²SCAN's changes of energy in a larger supercell of 192 atoms", "program": "VASP 6.6.1, with our DFT code for the band gap and the permittivities, and pydefect 0.10.1 for the correction", "known_error": "This sort of defect wasn't checked systematically, but donors' levels deeper than 0.1 eV were 0.3 eV from measured ones on average, and anion vacancies' 0.5 eV; those tests had no larger supercell and no relaxation in the hybrid."}, "notes": ["Charges from +2 to −4 were calculated, in a supercell of 96 atoms whose images lie 10.5 Å apart. There, at one mean-value k-point, away from Γ, VASP relaxed 65 defect structures with PBEsol, and then, with r²SCAN, the best at each charge that the defect held. A relaxation stops, often at its first step in the second functional, once it is predicted to gain under 4 meV more in the first or 8 meV in the second, and that gain is counted. One that runs out of steps may have up to 50 meV left. The size correction (after Kumagai and Oba) uses a static permittivity of 19 to 24 by axis.", "VASP then relaxed the perfect cell and seven of the defect's structures in HSE06, on the same lattice. The perfect cell's atoms moved by up to 0.01 Å, which gained 0.02 eV, and the defect's structures were given the same moves beforehand. The valence-band top is the perfect cell's highest level, moved by r²SCAN's step from its k-point to the true top, and the gap of 6.1 eV is HSE06's by our DFT code. These values leave out spin–orbit coupling, which narrows the ground state's gap by 0.05 eV.", "Where Zr has a partly filled d or f shell, its levels are less sure, since its starting structures and spins are r²SCAN's, and a hybrid too can misplace such a shell.", "An electron that might trap itself beside it wasn't sought. This Zr has no valence electron left to give once the defect's charge is 0, so at +2 the further holes are on the host's atoms, some of which may have formed a new bond. Only the nearest neighbours are listed, so longer bonds may be left out.", "The remaining notes are on the crystal's structure and ground state.", "The gap in r²SCAN is typically 20 to 30% too narrow, by our tests."], "caution": "Some of these results are doubtful; see the notes after them.", "structure": {"cell": {"a": 5.247, "b": 5.031, "c": 5.06}, "sites": [["Hf", "4a", 0.0325, 0.233, 0], ["O", "4a", 0.133, 0.43, 0.3602], ["O", "4a", 0.2321, 0.9611, 0.7499]], "relaxed_in": "r²SCAN", "starting_structure": "a calculated one from the Materials Project"}, "values": {"host_band_gap_eV": 6.08, "stable_charges": null, "transition_levels": [{"charges": "+2/0", "above_valence_band_eV": null, "below_conduction_band_eV": null}, {"charges": "0/-4", "above_valence_band_eV": 5.55, "below_conduction_band_eV": 0.53}]}, "ground_state": {"method": "r²SCAN", "program": "our DFT code", "energy_above_hull_meV_per_atom": 20, "magnetic_order": "none"}, "notes_on_the_results": {"notes": ["The study in r²SCAN has these doubts. A hole traps itself beside it by 0.53 eV, and in the perfect crystal by 0.57 eV, so the defect hardly binds it, and the energy and levels at a charge of +1 aren't counted. Whether a charge more positive than 0 is stable isn't known, since that turns on an energy that this method can't give. The hybrid started only from its structures, so a level beside a charge of +1 isn't settled here either.", "With r²SCAN, VASP also relaxed the states that are stable or nearly so in a larger supercell, of 192 atoms whose images lie 14.3 Å apart, and corrected them likewise. That changed their energies by +0.02 eV at +2, +0.03 eV at +1, 0.00 eV at 0, 0.00 eV at −1, +0.04 eV at −2, +0.03 eV at −3 and +0.01 eV at −4. HSE06 wasn't run in that cell, and its energies at those charges are given the same changes.", "As the Fermi level rises through the gap, the defect's charge seems to go from +2 to 0, then −4. (+2/0) isn't settled, and came out 0.56 eV above the valence-band top and 5.52 eV below the conduction-band bottom. It takes more than one electron at once (negative U), and there the charge +1 lies 0.27 eV higher. (0/−4) lies 5.55 eV above the valence-band top and 0.53 eV below the conduction-band bottom. It takes more than one electron at once, but there the charge −1 lies 0.04 eV higher, −2 lies 0.09 eV higher and −3 lies 0.08 eV higher, so near that a negative U isn't shown.", "Counting from the valence-band top, the study from r²SCAN's energies, in the same gap, has (+2/+1) unsettled at 0.29 eV; (+1/0) at 0.53 eV; (0/−4) at 5.47 eV. That study's energy at a charge of +1 isn't plain r²SCAN's, whose self-interaction tends to spread a carrier. The trapped hole's energy is taken from its orbital, as calculated in the same structure without that carrier. Not all of that study's levels are settled.", "At a charge of 0, it has 7 O at 2.04 to 2.28 Å, where Hf had 7 O at 2.03 to 2.25 Å. At a charge of +2, it has 7 O at 2.00 to 2.30 Å, where Hf had 7 O at 2.03 to 2.25 Å, and lies 0.3 Å off the site, and one O atom has moved 1.0 Å off its site. At a charge of −4, it has 6 O at 2.08 to 2.50 Å, where Hf had 7 O at 2.03 to 2.25 Å (of which 1 O is now 2.71 Å away), and lies 0.5 Å off the site, and 2 O atoms have moved 0.7 to 0.8 Å off their sites.", "At a charge of −2 it can rearrange, but the best such structure that was found misses being stable by 0.09 eV where it comes nearest: it has 6 O at 2.08 to 2.41 Å, where Hf had 7 O at 2.03 to 2.25 Å (of which 1 O is now 2.56 Å away), and lies 0.3 Å off the site.", "The defect's own relaxation in HSE06 gained 0.04 eV at +2, 0.01 eV at +1, 0.00 eV at 0, 0.02 eV at −1, 0.03 eV at −2, 0.02 eV at −3 and 0.02 eV at −4. With self-interaction taken out, the study in r²SCAN traps a hole 0.53 eV from the valence-band top, at a charge of +1. Methods can differ by half an eV or more on such a carrier, even on one structure.", "The following capture's numbers are only for information, and aren't settled, since one of its two states isn't counted as stable. At a charge of +2 the defect can capture an electron from the conduction-band bottom, which frees 5.25 eV. The atoms then move, by 6.1 amu^½ Å in mass-weighted distance, and give 4.24 eV to phonons, so the emission peaks at 1.01 eV. Of that relaxation, 0.30 eV is the correction for the cell's size, mostly for the ions' polarisation beyond it. The motion and its forces are only those within the cell. By the forces that set off that motion, the phonons' mean energy is 72 meV, and so the Huang–Rhys factor is 59. That makes the band 1.30 eV wide at half its height in the cold, and 1.38 eV at 300 K. The two states' parabolas cross 0.06 eV up, which is the classical barrier to capture without light. Any error in HSE06's gap passes into these energies. This capture is at the level (+2/+1), 0.83 eV above the valence-band top and 5.25 eV below the conduction-band bottom. That isn't among the levels above, since the state at a charge of +1 misses being stable by 0.27 eV where it comes nearest. In that state, with one unpaired electron and 67% of the atoms' spin on one O, it has 7 O at 2.03 to 2.31 Å, where Hf had 7 O at 2.03 to 2.25 Å.", "In the study in r²SCAN, but for the move of the conduction-band bottom to HSE06's, the last electron at a charge of −4 is bound hardly more deeply, if at all, than one that traps itself in the perfect crystal, which gains 0.36 eV with its self-interaction avoided. So it may belong or pass to the host, and that charge may not be stable. HSE06 often makes so wide a gap too narrow, by a few tenths of an eV or, in the widest, by over 2 eV, so levels may lie further from one edge or both than is given, and one just inside the true gap may be missed.", "The remaining notes are on the crystal's structure and ground state.", "The crystal lies 20 meV per atom above another structure of this formula, a measured one (COD 1528988) in space group P2_1/c."]}, "run_times": {"this_property": ["Our DFT code, r²SCAN single point (12 atoms, 96 k-points): 13 s on 4 vCPUs (AMD EPYC).", "Our DFT code, HSE06 single point with band energies (12 atoms, 36 k-points, bands at 10 k-points): 60 s on 16 vCPUs (AMD EPYC).", "Our DFT code, r²SCAN single point with band energies (12 atoms, 128 k-points, bands at 4 k-points): 17 s on 4 vCPUs (AMD EPYC).", "Our DFT code, r²SCAN DFPT Γ-point phonons, permittivity and Born charges with their ground state (12 atoms, 96 k-points, further k-points of its own for the field's response): 32 s on 16 vCPUs (AMD EPYC).", "pydefect, finite-size charge corrections, 88 runs: 2 to 4 s each on 4 vCPUs, summing to 3.3 min.", "Its runs, timed or not, include those on the perfect crystal, and the semilocal search for the defect's structures."]}}